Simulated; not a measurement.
{"formula": "Sm3MnAlS7", "space_group": "P6_3", "property": "altermagnetism and spin splitting", "method": {"name": "r²SCAN", "program": "our DFT code", "known_error": "Its classing of a given order agreed with a second analysis for all 137 antiferromagnets in our tests, and r²SCAN overstated the largest splitting by 40% in the one metal that we set against photoemission (Yang et al., arXiv:2405.12575)."}, "notes": ["These values belong to the calculated collinear order, which may well not be the real one, and another order would have others.", "A mean splitting is over a k-mesh with points where symmetry allows no splitting, which in our tests made it typically 5% too low, and can hide most of a small one.", "The class leaves out the moments of the 4f electrons that are held in the core, and so holds only while those have no order of their own.", "The remaining notes are on the crystal's structure and ground state.", "Sm is calculated as trivalent, with its 4f electrons held in the core, so their moment and levels are left out. Its PAW file is pslibrary's, regenerated with an added f projector that was set by agreement with VASP.", "Sm's empty 4f level may really lie below the conduction band, and narrow the gap.", "r²SCAN can choose the wrong magnetic order, or give one to a crystal that really has none."], "caution": "Some of these results are doubtful; see the notes after them.", "structure": {"cell": {"a": 9.856, "c": 6.156}, "sites": [["Sm", "6c", 0.15, 0.3784, 0], ["Mn", "2a", 0, 0, 0.3104], ["Al", "2b", "1/3", "2/3", 0.4221], ["S", "2b", "1/3", "2/3", 0.784], ["S", "6c", 0.0954, 0.5745, 0.2715], ["S", "6c", 0.0991, 0.2397, 0.5751]], "relaxed_in": "r²SCAN", "starting_structure": "a calculated one from the Materials Project"}, "values": {"is_altermagnet_without_4f_moments": true, "largest_spin_moment_within_a_sphere_without_4f_moments_μB": 4.2, "wave_type": "g", "mean_splitting_in_the_top_1_eV_of_filled_states_eV": 0.019, "mean_splitting_in_the_bottom_1_eV_of_empty_states_eV": 0.022, "largest_splitting_in_those_filled_states_eV": 0.066, "is_clearly_below_other_sorts_of_order": false, "best_other_order_less_best_altermagnet_meV_per_magnetic_atom": 0.1}, "ground_state": {"method": "r²SCAN", "program": "our DFT code", "energy_above_hull_meV_per_atom": 0, "magnetic_order_without_4f_moments": "antiferromagnetic"}, "notes_on_the_results": {"notes": ["In the calculated order, spins are opposed in all of the Mn–Mn pairs at 3.08 Å. The real crystal's pattern can be another.", "It is an altermagnet, of g-wave type. No translation or inversion takes one spin's atoms to the other's, but a sixfold screw rotation does. So the two spins' bands are split, with a sign that changes across four surfaces through Γ. Of the orders that were searched, the best that isn't an altermagnet lies within 0.5 meV per Mn of it, which is too close to rank. That compares the best order of each sort on the structure and k-points of the search's rougher runs, and so leaves out what each gains by relaxing. The two oppose about the same shares of the near pairs of spins, so a list of orders by those shares may show them as one. An order that alternates from cell to cell is no altermagnet. For each of the 3 distinct ways to double the cell, the one that is most like this order was also run, with no atom moved from this order's own relaxed structure. The lowest of those, which alternates across the (100) planes, lies within 0.5 meV per Mn of it, which is too close to rank. The energy that is given for the best other order counts the lowest of the doubled cells too.", "The splittings leave out spin–orbit coupling, and are between each band and the same band of the other spin at its k-point. The largest splitting found in the top 1 eV of the filled states is 0.066 eV, between −0.11 and −0.04 eV from the valence top, at a point near k = (0.3, 0, 0.36). Bands are paired in order of energy, which understates a splitting where they cross. Here k is in the reciprocal axes of the conventional cell.", "The remaining notes are on the crystal's structure and ground state.", "Without a U, the gap in r²SCAN of a compound with moments on an open d shell can be several times too narrow."]}, "run_times": {"this_property": ["Our DFT code, r²SCAN single point, 3 runs (48 atoms, 48 k-points, spin-polarised): 28 to 76 s each on 16 vCPUs (AMD EPYC), summing to 2.8 min."]}}